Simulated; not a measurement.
{"formula": "PbPaBr6", "space_group": "R-3", "property": "magnetic ground state among collinear orders", "method": {"name": "r²SCAN+rVV10", "program": "dft", "known_error": "On compounds of Ce, Yb and the actinides in our tests, it told rightly whether a magnet has a net moment or is an antiferromagnet in 29 of 41, and gave moments to 30 of 43 that have no magnetic order. Its competing phases and elements may have used any of our builds. Put on one zero, their energies agreed within 0.13 meV per atom in nine of ten, but about one magnetic run in fifty ended in another state."}, "notes": ["The moments are spins alone, and a site's is that within a sphere whose radius is about 0.4 of its atom's shortest bond.", "The values with spin–orbit coupling rest on a further run, with no atom moved and the spins started along c. All the others leave it out.", "Few compounds of Pa have been made, so a missing competing phase is likelier than usual.", "A partly filled 5f shell has several states in r²SCAN, and a calculation can end in one that is up to 0.1 eV per atom above the lowest, with another gap and another ranking of the magnetic orders.", "The moments on protactinium are the spins alone, without the orbital moment, which opposes the spin and is usually as large or larger. The real moments on protactinium, and their order, may be quite different, or they may vanish.", "r²SCAN puts the filled 5f levels of protactinium too high and the empty ones too low, so the real gap may be much wider than r²SCAN's, as it was by 1.5 to 2 eV in our tests of three dioxides.", "The ground state's two gaps alone don't show whether spin–orbit coupling has inverted the bands.", "With spin–orbit coupling a gap in r²SCAN+rVV10 is usually too narrow, unless the bands are inverted, so it needn't be nearer the real one than the gap without."], "caution": "Some of these results are doubtful; see the notes after them.", "structure": {"cell": {"a": 7.028, "c": 19.637}, "sites": [["Pb", "3a", 0, 0, 0], ["Pa", "3b", 0, 0, 0.5], ["Br", "18f", 0.0273, 0.341, 0.4187]], "relaxed_in": "r²SCAN+rVV10", "starting_structure": "a calculated one from the Alexandria database"}, "values": {"magnetic_order": "ferromagnetic", "kind_of_order_is_decided_in_this_method": false, "net_moment_μB_per_formula_unit": 1.0, "magnetisation_T": 0.042, "site_moments_μB": {"Pa": 0.97}, "with_spin_orbit": {"sizes_of_spin_moments_μB": {"Pa": 0.9}, "net_spin_moment_μB_per_formula_unit": 0.93}, "without_it_on_the_same_k_points": {"sizes_of_spin_moments_μB": {"Pa": 0.97}, "net_spin_moment_μB_per_formula_unit": 1.0}, "list_of_orders": [{"order": "spins opposed in none of the Pa–Pa pairs at 7.03 Å and all at 7.70 Å", "energy_meV_per_magnetic_atom": 0.0}, {"order": "parallel spins", "energy_meV_per_magnetic_atom": 0}, {"order": "spins opposed in 2/3 of the Pa–Pa pairs at 7.03 Å and 1/3 at 7.70 Å", "energy_meV_per_magnetic_atom": 0.0}, {"order": "spins opposed in 2/3 of the Pa–Pa pairs at 7.03 Å and 2/3 at 7.70 Å", "energy_meV_per_magnetic_atom": 0.1}]}, "ground_state": {"method": "r²SCAN+rVV10", "program": "dft", "energy_above_hull_meV_per_atom": 21}, "notes_on_the_results": {"notes": ["By their coarse meshes of k-points, the list's energies can be several meV off.", "The magnetic order is undecided, since the lowest states are too close to rank with confidence. One of them has opposed spins and no net moment, and the values are for another. The spins lie 7.0 Å or more apart and hardly couple, so they would be paramagnetic at all but the lowest temperatures.", "This is the lowest state found from five collinear starts. The list's distances and energies, per Pa, are from rougher runs with fewer k-points, on the structure relaxed from parallel spins. With the full k-points, and relaxed only where that promised a gain, the best other state lies within 0.1 meV per Pa of it. The gap depends on the order: in r²SCAN+rVV10 and on the same k-points, another state, with opposed spins and no net moment, has a gap that is 0.10 eV wider. The list leaves out the state without moments, which lies at +613."]}}